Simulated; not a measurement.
{"formula": "AgCuAl2Te4", "space_group": "I-4", "property": "point defect", "of": {"defect": "F on Te's site"}, "method": {"name": "HSE06 supercell at one k-point, with the atoms held where r²SCAN+rVV10 left them after a search in PBEsol, and corrected for its size", "program": "VASP 6.6.1, with our DFT code for the band gap and the permittivities, and pydefect 0.10.1 for the correction", "known_error": "Twenty donors' levels were 0.13 eV from measured ones on average, but the eight deeper than 0.1 eV were 0.3 off and the worst 1.2."}, "notes": ["Charges from +1 to −3 were calculated, in a supercell of 48 atoms whose images lie 11.5 Å apart. There, at one mean-value k-point, away from Γ, VASP relaxed 17 defect structures with PBEsol, and then, with r²SCAN+rVV10, the best at each charge that the defect held. A relaxation stops, often at its first step in the second functional, once it is predicted to gain under 4 meV more in the first or 8 meV in the second, and that gain is counted. One that runs out of steps may have up to 50 meV left. The size correction (after Kumagai and Oba) uses a static permittivity of 9.7 to 9.9 by axis.", "Only the nearest neighbours are listed, so longer bonds may be left out.", "The remaining notes are on the crystal's structure and ground state.", "r²SCAN+rVV10 puts Cu's and Ag's filled d levels too high, so such a compound's gap is typically 0.6 to 1.1 eV too narrow, and can close.", "With spin–orbit coupling a gap in r²SCAN+rVV10 is usually too narrow, so it needn't be nearer the real one than the gap without."], "caution": "Some of these results are doubtful; see the notes after them.", "values": {"host_band_gap_eV": 2.12, "stable_charges": [1, -1, -2], "transition_levels": [{"charges": "+1/-1", "above_valence_band_eV": 1.25, "below_conduction_band_eV": 0.87}, {"charges": "-1/-2", "above_valence_band_eV": 1.99, "below_conduction_band_eV": 0.13}]}, "structure": {"cell": {"a": 6.16, "c": 12.05}, "sites": [["Ag", "2a", 0, 0, 0], ["Cu", "2c", 0, 0.5, 0.25], ["Al", "2b", 0, 0, 0.5], ["Al", "2d", 0, 0.5, 0.75], ["Te", "8g", 0.2372, 0.2445, 0.3692]], "relaxed_in": "r²SCAN+rVV10", "starting_structure": "a calculated one from the Open Quantum Materials Database"}, "ground_state": {"method": "r²SCAN+rVV10", "program": "our DFT code", "energy_above_hull_meV_per_atom": 7, "magnetic_order": "none"}, "notes_on_the_results": {"notes": ["VASP then ran HSE06 on five of the defect's structures and on the perfect cell, with the atoms held. Those are the states that were stable in r²SCAN or might become so, and the hybrid hasn't tested any other charge. The valence-band top is the perfect cell's highest level, moved by r²SCAN's step from its k-point to the true top, and the gap of 2.1 eV is HSE06's by our DFT code. These values leave out spin–orbit coupling, which narrows the ground state's gap by 0.14 eV.", "As the Fermi level rises through the gap, the defect's charge goes from +1 to −1, then −2. (+1/−1) lies 1.25 eV above the valence-band top and 0.87 eV below the conduction-band bottom. It takes more than one electron at once (negative U), and there the charge 0 lies 0.14 eV higher. (−1/−2) lies 1.99 eV above the valence-band top and 0.13 eV below the conduction-band bottom.", "Counting from the valence-band top, the study from r²SCAN+rVV10's energies, in the same gap, has (+1/−1) at 1.10 eV; (−1/−2) at 1.97 eV.", "At a charge of +1, it has 2 Al at 1.88 Å, where Te had 1 Cu at 2.58 Å, 2 Al at 2.63 Å and 1 Ag at 2.75 Å (of which 1 Ag is now 4.03 Å away and 1 Cu is now 4.22 Å away), and lies 1.2 Å off the site, and one Cu atom has moved 0.7 Å away from the defect's site. At a charge of −1, it has 1 Al at 1.72 Å, 1 Cu at 2.33 Å and 1 Ag at 2.91 Å, where Te had 1 Cu at 2.58 Å, 2 Al at 2.63 Å and 1 Ag at 2.75 Å (of which 1 Al is now 3.56 Å away), and lies 1.5 Å off the site, and one Ag atom has moved 1.4 Å towards the defect's site. At a charge of −2, with one unpaired electron and 53% of the atoms' spin on two Al and one Ag, it has 1 Al at 1.74 Å and 1 Cu at 2.44 Å, where Te had 1 Cu at 2.58 Å, 2 Al at 2.63 Å and 1 Ag at 2.75 Å (of which 1 Ag is now 3.28 Å away and 1 Al is now 3.47 Å away), and lies 1.7 Å off the site, and one Ag atom has moved 1.2 Å towards the defect's site.", "That near the conduction-band bottom, and at so high a charge, (−1/−2) may not lie in the gap at all, given the error of the correction for the cell's size."]}, "run_times": {"this_property": ["Our DFT code, r²SCAN single point, 2 runs (8 atoms): 10 s (36 k-points) and 19 s (200 k-points) on 4 vCPUs (AMD EPYC).", "Our DFT code, r²SCAN single point with band energies, 3 runs (8 atoms): from 14 s (36 k-points, bands at 18 k-points) to 20 s (36 k-points, bands at 62 k-points) on 4 vCPUs (AMD EPYC), summing to 48 s.", "Our DFT code, HSE06 single point with band energies (8 atoms, 4×4×4 k-mesh, bands at 2 k-points): 80 s on 16 vCPUs (AMD EPYC).", "Our DFT code, r²SCAN DFPT Γ-point phonons, permittivity and Born charges with their ground state (8 atoms, 75 k-points, 6×6×6 k-mesh for the density and further k-points of its own for the field's response): 62 s on 16 vCPUs (AMD EPYC).", "pydefect, finite-size charge corrections, 22 runs: 2 to 3 s each on 4 vCPUs (AMD EPYC), summing to 47 s.", "Its runs, timed or not, include those on the perfect crystal, and the semilocal search for the defect's structures."]}}